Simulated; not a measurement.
{"property": "adsorption energy beyond DFT", "adsorbate": "H", "adsorbate_name": "hydrogen atom", "adsorbate_formula": "H", "surface": "θ-TaN(0001), with a full layer of NH in the places of the next N", "series": ["Adsorption of single atoms on θ-TaN(0001), with a full layer of NH in the places of the next N, changing the element", "Adsorption of H on NHx-ended nitrides, changing the nitride"], "definition": "The energy of the slab with one adsorbate, less those of the relaxed clean slab and the free adsorbate, so that a negative one means binding. It has no zero-point, thermal or spin–orbit term.", "slab": "The slab was cut from the bulk crystal, with 7 atomic layers, and Ta outermost on both sides. The lowest 3 are held at the bulk's places. Its cell has 48 Ta, 48 N and 12 H, and one adsorbate on one side, which is 1.12 per nm².", "structures": "A value beyond DFT is from single points on r²SCAN+rVV10's lattice and structures, and not at its own minimum. The structure with the adsorbate is the lowest found in which it stays whole, from poses that learned potentials proposed. It is bonded to 3 Ta of the surface, in a hollow with no atom of the next layer beneath it.", "methods": {"RPA": "Exact exchange and the RPA's correlation on PBEsol's orbitals, with PAW, cutoffs of 570 eV for the orbitals and 200 eV for the response, and the DFT code's own corrections for that cutoff and for the mesh. It takes the whole slab, without spin, in a cell 24 Å high, with a shifted 2×2 mesh, and the free adsorbate in a box, spin-polarised, with 1 unpaired electron. The slab has Fermi–Dirac smearing of 0.1 eV.", "the functionals": "Plane-wave PAW DFT, with a dipole correction and Gaussian smearing of 0.2 eV, extrapolated to none. r²SCAN+rVV10 relaxed the slabs at a cutoff of 570 eV with a shifted 2×2 mesh, and their energies are single points with a shifted 3×3 mesh. rev-vdW-DF2, vdW-DF2 and RPBE each relaxed the lowest structure and its references again, with no search of its own (so a looser form may be lower in it) and with the slab scaled to its own lattice, at 510 eV (570 for vdW-DF2). The free adsorbate is in a box, at Γ with 0.01 eV of smearing. The DFT code's cutoffs are the middle of a smooth edge, and its single points have its search for lower electronic states. The slab's runs have no spin, and that with the adsorbate was tested for a magnetic state."}, "known_errors": {"beyond DFT": "This sort of face and adsorbate is unchecked against measurements. In tests of convergence alone, a finer mesh or a higher response cutoff moved the RPA by 0.01 eV (1%) on average.", "the functionals": "This sort of face wasn't checked against measurements. On others r²SCAN+rVV10 mostly bound small adsorbates too strongly, with mean errors of 23% for atoms, radicals and CO on bare metals, 31% for other molecules there and 41% on bare conducting compounds. Against the RPA on its own structures, on Cu, Ru, Mo and TiN, r²SCAN+rVV10 bound molecules more strongly by 0.42 eV on average (44%, in 38 cases), and atoms and radicals by 0.45 eV (12%, in 17). rev-vdW-DF2 did so by 21% and 13%. In 70 random cases, two searches that were at least as thorough as this one differed by over 0.05 eV in five (by up to 1.2 eV, or about 50%), and in a sixth only one of them found a minimum with the molecule whole. So a lower structure is missed in a few per cent or more. In 25 cases, 1.3 to 2 times the area moved the energy by 0.02 eV on average (1%), and 0.19 at most. On ten metallic faces two more held layers moved CO's and O's energies by 0.06 eV on average (2%), and by 0.13 at most."}, "notes": ["θ-TaN has the structure of WC, and isn't the usual hexagonal phase, ε. Barrier films are mostly cubic or amorphous. The full, ordered layer is an idealised ending."], "adsorption_energy_eV": {"RPA": -2.32, "r²SCAN+rVV10": -2.46, "rev-vdW-DF2": -2.4, "vdW-DF2": -2.36, "RPBE": -2.11}, "agreement": "All the methods agree on the sign.", "structure": {"about": "In Å, from the slab's nearest atom, with z along the outward normal.", "cell_ang": [[10.15, 0.0, 0.0], [-5.075, 8.79, 0.0], [0.0, 0.0, 28.0]], "adsorbate": ["H -0.87 -1.51 -0.27"], "nearest_atoms_of_the_slab": ["Ta 0.00 0.00 0.00", "Ta -2.61 -1.51 0.00", "Ta 0.00 -3.01 0.00", "N -1.73 -0.01 -1.50", "N 0.85 -1.50 -1.50", "N -1.73 -3.00 -1.50", "N 0.83 -1.50 1.23", "N -1.72 -0.04 1.23", "N -1.72 -2.97 1.23", "H -1.72 -2.98 2.24", "H -1.71 -0.03 2.24", "H 0.84 -1.50 2.24", "Ta -0.02 -0.04 -2.88", "Ta -0.02 -2.97 -2.88", "Ta -2.56 -1.51 -2.88", "Ta -2.56 1.42 -0.01", "Ta 2.51 -1.51 -0.01", "Ta -2.56 -4.43 -0.01", "N 0.82 1.42 -1.48", "N -4.25 -1.51 -1.48", "N 0.82 -4.43 -1.48", "N -4.27 -1.50 1.23", "N 0.83 -4.45 1.23", "N 0.84 1.45 1.23"]}, "run_times": ["the RPA on PBEsol's orbitals, in the DFT code, 2 runs (108 to 109 atoms): 156 s each on one H200.", "the RPA on PBEsol's orbitals, for the free adsorbate, in the DFT code (1 atoms): 11 s on one H100."]}